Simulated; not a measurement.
{"formula": "Pb2HgO2Cl2", "space_group": "C2/m", "property": "Seebeck coefficient against doping and temperature", "of": {"carriers": "holes"}, "method": {"name": "Boltzmann equation at a constant relaxation time, on HSE06's bands with spin–orbit coupling, as our own script fitted them to its levels and r²SCAN's", "program": "The DFT code and BoltzTraP2 26.3.1", "known_error": "In our only tests with gaps over 1 eV in r²SCAN, on three oxides and TiCoSb, whose gaps reach 2.2 eV, it fell short of all 14 measured coefficients, typically by a third."}, "notes": ["BoltzTraP2 interpolated the bands from 274 k-points that symmetry leaves distinct, and misses further points near the edges by about 1 meV.", "Each mass is that of one parabolic band with as many holes and the same conductivity or Seebeck coefficient.", "The values without an axis are for grains of all orientations side by side. In so low a symmetry the axes are the conductivity's principal ones, which are found anew at each doping and temperature.", "While one sign of carrier conducts, the coefficient depends on how the relaxation time changes with energy, and not on its length. The second set of values has scattering in proportion to the density of states, which in doped crystals missed measurements by more, nearly always falling short, and sometimes had the wrong sign.", "Doping only moves the Fermi level in the static crystal's bands, which is crude at 10²¹ per cm³. Phonon drag and polarons are left out, and whether the crystal can be so doped or so heated isn't calculated.", "The remaining notes are on the crystal's structure and ground state.", "The gap in r²SCAN+rVV10 is typically 20 to 30% too narrow, by our tests.", "With spin–orbit coupling a gap in r²SCAN+rVV10 is usually too narrow, so it needn't be nearer the real one than the gap without."], "structure": {"cell": {"a": 11.723, "b": 3.907, "c": 7.841, "beta": 123.06}, "sites": [["Pb", "4i", 0.18, 0, 0.753], ["Hg", "2a", 0, 0, 0], ["O", "4i", 0.1933, 0, 0.0653], ["Cl", "4i", 0.4314, 0, 0.662]], "relaxed_in": "r²SCAN+rVV10", "starting_structure": "a calculated one from the Materials Project"}, "values": {"net_doping_per_cm3": [1e+18, 1e+19, 1e+20, 1e+21], "seebeck_coefficient_microvolt_per_K": {"300 K": [483, 289, 122, 45], "600 K": [592, 395, 212, 84], "900 K": [663, 465, 275, 120]}, "seebeck_coefficient_with_scattering_by_density_of_states_microvolt_per_K": {"300 K": [424, 232, 72, 20], "600 K": [515, 318, 133, 27], "900 K": [575, 377, 186, 45]}, "seebeck_coefficient_by_axis_microvolt_per_K": {"best conducting": {"300 K": [481, 286, 117, 57], "600 K": [581, 385, 207, 95], "900 K": [676, 479, 291, 126]}, "second": {"300 K": [483, 288, 120, 48], "600 K": [590, 394, 210, 87], "900 K": [662, 464, 274, 120]}, "third": {"300 K": [487, 293, 130, 18], "600 K": [607, 410, 219, 60], "900 K": [649, 451, 255, 110]}}, "conductivity_over_relaxation_time_1e18_per_ohm_m_s": {"300 K": [0.029, 0.29, 2.8, 19], "600 K": [0.026, 0.26, 2.4, 18], "900 K": [0.022, 0.22, 2.1, 16]}, "conductivity_over_relaxation_time_by_axis_1e18_per_ohm_m_s": {"best conducting": {"300 K": [0.034, 0.34, 3.2, 25], "600 K": [0.029, 0.28, 2.7, 23], "900 K": [0.024, 0.24, 2.4, 21]}, "second": {"300 K": [0.03, 0.3, 2.8, 18], "600 K": [0.026, 0.26, 2.4, 18], "900 K": [0.022, 0.22, 2.1, 16]}, "third": {"300 K": [0.024, 0.24, 2.3, 13], "600 K": [0.023, 0.23, 2.2, 12], "900 K": [0.02, 0.2, 1.9, 12]}}, "fermi_level_below_the_valence_band_top_eV": {"300 K": [-0.08, -0.02, 0.07, 0.26], "600 K": [-0.22, -0.1, 0.04, 0.25], "900 K": [-0.4, -0.22, -0.03, 0.22]}, "conductivity_mass_in_electron_masses": {"300 K": [0.96, 0.96, 1.0, 1.5], "600 K": [1.1, 1.1, 1.2, 1.6], "900 K": [1.3, 1.3, 1.3, 1.7]}, "seebeck_mass_in_electron_masses": {"300 K": [0.92, 0.93, 0.99, 1.5], "600 K": [1.1, 1.1, 1.1, 1.5], "900 K": [1.2, 1.2, 1.3, 1.5]}, "highest_power_factor_over_relaxation_time_1e10_W_per_m_K2_s": {"300 K": 4.6, "600 K": 14, "900 K": 24}, "doping_at_that_power_factor_per_cm3": {"300 K": 5e+20, "600 K": 5e+20, "900 K": 7e+20}, "seebeck_coefficient_at_that_power_factor_microvolt_per_K": {"300 K": 64, "600 K": 118, "900 K": 140}, "with_a_coefficient_of_at_least_100_microvolt_per_K": {"highest_power_factor_over_relaxation_time_1e10_W_per_m_K2_s": {"300 K": 4.1}, "doping_at_that_power_factor_per_cm3": {"300 K": 1e+20}, "seebeck_coefficient_at_that_power_factor_microvolt_per_K": {"300 K": 102}}, "gap_of_these_bands_eV": 2.98}, "ground_state": {"method": "r²SCAN+rVV10", "program": "dft", "energy_above_hull_meV_per_atom": 0, "magnetic_order": "none"}, "notes_on_the_results": {"notes": ["The bands are r²SCAN's, corrected by a fit to HSE06's own levels at 56 k-points. Near the edges the fit misses a point that is left out of it by about 1 meV, on average.", "The bands have a gap of 2.98 eV, against a gap of 2.43 eV in r²SCAN with spin–orbit coupling.", "Within 0.3 eV of their top, the valence bands have maxima at the zone-boundary point k = (1, 0, 0) (one valley) and at the zone-boundary point k = (1, 0, −0.5) (one valley, 0.16 eV lower). Here k is in the reciprocal axes of the conventional cell. Valleys with a barrier of under 15 meV between them count as one.", "The highest power factor is sought among the dopings of 10¹⁷ to 10²¹ per cm³ that give the coefficient the carriers' own sign, and leave the Fermi level within 0.5 eV of the gap. At 300 K its coefficient is under 100 μV/K in size, so the carriers' own conduction of heat would leave a poor thermoelectric."]}, "run_times": {"this_property": ["r²SCAN single point, 2 runs (7 atoms): 6 s (60 k-points) and 9 s (288 k-points) on 4 vCPUs (AMD EPYC).", "r²SCAN single point with band energies, 2 runs (7 atoms, 60 k-points): 8 s (bands at 29 k-points) and 15 s (bands at 150 k-points) on 4 vCPUs (AMD EPYC).", "r²SCAN+SOC single point with band energies, 4 runs (7 atoms, 60 k-points): from 7 s (bands at 13 k-points) to 34 s (bands at 85 k-points) on 16 vCPUs, summing to 75 s.", "r²SCAN+SOC single point with band energies (7 atoms, 60 k-points, bands at 8 k-points): 15 s on 4 vCPUs (AMD EPYC).", "Gaussian-process model of a hybrid's correction to the bands, 3 runs: 2 s each on 4 vCPUs (AMD EPYC), summing to 6 s.", "HSE06+SOC single point with band energies, 2 runs (7 atoms, 36 k-points, light settings): 61 s (bands at 19 k-points) and 69 s (bands at 24 k-points) on 16 vCPUs (AMD EPYC).", "BoltzTraP2, band interpolation and Boltzmann transport (7 atoms, 5 bands, 274 irreducible k-points): 7 s on 4 vCPUs (AMD EPYC).", "BoltzTraP2, band interpolation and search for valleys (7 atoms, 5 bands, 274 irreducible k-points): 4 s on 4 vCPUs (AMD EPYC).", "Together these used 59 vCPU-minutes."]}}